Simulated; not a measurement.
{"material": "amorphous Zr₅₁Al₂₈Si₂₁", "family": "amorphous metals", "design": {"base": "Zr", "second": "Al", "second_percent": 28, "third": "Si", "third_percent": 21, "fourth": null, "fourth_percent": 0}, "nominal_atomic_percent": {"Al": 28.0, "Si": 21.0, "Zr": 51.0}, "method": "One cell of this glass, which learned potentials quenched from the melt and DFT then relaxed. One cell's values scatter about the glass's. So fast a quench leaves more disorder than a real glass has, and the composition may really crystallise or unmix. VASP then calculated the cells in r²SCAN at one k-point, without spin. A cell counts as relaxed if no force is over 0.15 eV/Å. For the moduli, our DFT code relaxed the atoms of this cell further, to a tolerance of 0.01 eV/Å, in r²SCAN at one k-point, at VASP's volume and with spin treated as in VASP. Atoms moved by up to 0.43 Å, so the moduli are of a slightly different structure from the other values'. Our DFT code then relaxed the atoms again under each of six strains, at ±1%. A cell gives no moduli if an atom then moves by over 0.15 Å. One k-point is coarse for a metal, so a finer mesh could move the moduli either way. The moduli are Voigt's averages, an upper bound. Neighbours are counted within the mean of their solid-angle shells, and their means are over the atoms. The mean bond length averages each kind of bond's median. The formation energy is from the elements' crystals and molecules, whose runs had their own cutoff and k-meshes, with no correction.", "check_against_measurements": {"summary": "Against measurements on amorphous metals, this method's mean error, and its root-mean-square error in a change, were: density 3% high and 9% (31 cases); Young's modulus 9% low and 17% (58 cases, and 2 with no value). Over amorphous materials of all sorts, they were 1% high and 2% for 50 bond lengths, and 1% high and 13% for 53 coordination numbers. No formation energy or thermal conductivity was compared. Magnetisations were compared almost only for alloys rich in Fe, Co and Ni. The spins start parallel, so a dilute alloy can keep a moment here and really be no ferromagnet, as Co₄₅Y₅₅ did, with 0.12 T. Moduli for which DFT relaxed the atoms under strain, as here, weren't compared with measurements. In those that were, a learned potential proposed how the atoms shift, which relaxes them less fully, and so gives stiffer values. So this record's method is probably further below measured moduli, on average, than that comparison shows.", "properties": {"density": {"bar": "missed, with an error in a change of 9%, against a bar of 5.5% and 80% for predicting no change", "least_change_taken_as_resolved": "10%"}, "Young's modulus": {"bar": "unchecked", "least_change_taken_as_resolved": "22%"}}}, "atoms_in_the_cell": {"Al": 28, "Si": 21, "Zr": 51}, "density_g_per_cm3": 5.2, "youngs_modulus_gpa": 110.286, "mean_coordination": 11.64, "mean_bond_length_angstrom": 3.0, "formation_energy_ev_per_atom": -0.489, "bulk_modulus_gpa": 110.971, "shear_modulus_gpa": 41.326, "failures": [], "structure_from_the_learned_potential": {"cubic_cell_side_angstrom": 12.431, "positions_angstrom": {"Al": [[1.515, 0.253, 6.698], [5.215, 9.362, 1.445], [11.833, 9.047, 4.346], [8.152, 4.489, 9.233], [11.267, 5.781, 11.643], [7.191, 9.822, 7.144], [9.406, 9.378, 3.311], [5.39, 12.086, 2.018], [1.776, 9.71, 3.032], [2.598, 5.105, 3.264], [9.906, 2.276, 1.403], [2.095, 10.08, 5.779], [0.252, 12.105, 9.346], [7.452, 7.172, 1.463], [2.472, 0.546, 11.088], [10.335, 4.966, 5.984], [6.94, 8.583, 3.511], [12.373, 1.094, 2.136], [1.436, 10.529, 11.543], [3.029, 12.418, 4.464], [9.839, 11.689, 12.351], [4.283, 0.442, 7.184], [9.509, 10.415, 8.065], [9.952, 10.857, 5.454], [9.311, 4.933, 1.492], [8.693, 0.958, 5.167], [4.674, 1.549, 0.194], [7.338, 6.023, 3.927]], "Si": [[4.821, 5.924, 7.52], [0.158, 8.319, 12.378], [5.437, 11.079, 8.74], [1.212, 5.454, 8.346], [6.221, 5.917, 9.539], [7.661, 1.91, 9.683], [1.355, 6.084, 12.347], [7.468, 0.9, 2.656], [1.657, 2.268, 0.644], [10.973, 8.086, 8.31], [4.176, 2.358, 2.551], [11.643, 2.358, 9.204], [7.126, 2.889, 6.065], [4.52, 10.079, 6.682], [5.596, 5.814, 0.245], [3.547, 3.116, 10.669], [8.609, 8.743, 11.55], [3.283, 8.665, 10.333], [2.713, 7.697, 4.638], [0.269, 4.843, 4.323], [3.286, 2.549, 6.146]], "Zr": [[0.249, 11.878, 4.34], [5.371, 3.303, 8.043], [11.155, 0.619, 6.837], [10.808, 5.384, 8.788], [10.421, 6.435, 3.674], [2.496, 12.158, 1.546], [7.732, 10.422, 1.23], [2.756, 7.881, 7.551], [5.968, 8.169, 11.522], [5.144, 4.228, 4.586], [0.765, 7.101, 2.519], [9.291, 8.056, 6.021], [6.562, 3.598, 1.692], [2.688, 5.178, 6.04], [12.219, 10.188, 7.221], [9.408, 2.77, 7.496], [0.279, 3.386, 6.765], [2.15, 2.058, 8.681], [4.734, 6.827, 2.704], [11.141, 2.522, 4.302], [3.506, 5.858, 10.137], [4.336, 10.011, 3.917], [5.559, 1.259, 4.646], [3.38, 4.372, 0.767], [9.775, 3.26, 11.144], [0.107, 6.957, 6.24], [12.018, 0.974, 11.802], [9.925, 12.269, 2.86], [8.532, 3.427, 3.857], [9.864, 0.307, 9.614], [7.61, 10.827, 10.225], [7.502, 5.527, 6.736], [10.996, 9.783, 10.589], [7.296, 0.323, 7.466], [5.373, 8.383, 8.697], [1.82, 2.49, 3.784], [7.574, 0.932, 12.291], [12.038, 10.438, 1.5], [6.134, 3.633, 11.174], [10.217, 7.843, 0.998], [2.828, 8.326, 0.533], [8.342, 7.762, 9.004], [12.247, 4.171, 1.576], [7.169, 11.073, 4.518], [5.465, 7.725, 5.671], [0.76, 7.591, 9.896], [5.087, 0.944, 9.888], [0.836, 3.968, 10.764], [4.585, 10.989, 11.628], [8.281, 5.974, 11.546], [2.752, 10.876, 8.743]]}}, "structure_relaxed_by_dft": {"cubic_cell_side_angstrom": 12.419, "positions_angstrom": {"Al": [[1.62, 0.371, 6.565], [5.275, 9.244, 1.34], [11.922, 9.008, 4.391], [8.114, 4.491, 9.189], [11.272, 5.875, 11.631], [7.226, 9.791, 7.194], [9.477, 9.41, 3.371], [5.333, 12.027, 2.002], [1.782, 9.733, 3.063], [2.607, 5.074, 3.3], [9.995, 2.324, 1.407], [2.261, 10.099, 5.759], [0.241, 12.086, 9.434], [7.369, 7.229, 1.355], [2.398, 0.591, 11.032], [10.328, 4.886, 5.946], [7.028, 8.522, 3.475], [12.372, 1.085, 2.146], [1.404, 10.536, 11.47], [2.999, 12.267, 4.265], [9.812, 11.643, 12.335], [4.243, 0.604, 7.373], [9.557, 10.379, 8.085], [10.031, 10.832, 5.469], [9.219, 5.019, 1.584], [8.771, 0.907, 5.238], [4.666, 1.59, 0.241], [7.327, 5.945, 3.835]], "Si": [[4.794, 5.95, 7.48], [0.072, 8.208, 12.395], [5.42, 11.067, 8.858], [1.211, 5.378, 8.362], [6.195, 5.927, 9.458], [7.666, 1.956, 9.667], [1.372, 6.082, 12.308], [7.399, 0.795, 2.713], [1.626, 2.265, 0.643], [10.949, 8.069, 8.313], [4.18, 2.311, 2.598], [11.587, 2.379, 9.185], [7.094, 2.839, 6.024], [4.948, 10.799, 6.296], [5.599, 5.817, 0.222], [3.512, 3.118, 10.703], [8.542, 8.68, 11.639], [3.224, 8.682, 10.286], [2.74, 7.688, 4.627], [0.255, 4.824, 4.34], [3.304, 2.563, 6.146]], "Zr": [[0.193, 11.873, 4.361], [5.394, 3.301, 8.032], [11.22, 0.538, 6.982], [10.772, 5.383, 8.757], [10.424, 6.477, 3.743], [2.457, 12.121, 1.446], [7.705, 10.436, 1.293], [2.701, 7.861, 7.542], [5.903, 8.135, 11.357], [5.114, 4.144, 4.513], [0.805, 7.065, 2.501], [9.296, 8.053, 6.054], [6.51, 3.639, 1.668], [2.679, 5.147, 6.069], [12.315, 10.107, 7.216], [9.366, 2.743, 7.469], [0.254, 3.319, 6.738], [2.129, 2.159, 8.657], [4.72, 6.811, 2.699], [11.14, 2.466, 4.3], [3.501, 5.845, 10.076], [4.403, 9.92, 3.777], [5.501, 1.109, 4.736], [3.372, 4.368, 0.787], [9.795, 3.336, 11.128], [0.093, 6.904, 6.278], [11.924, 1.025, 11.828], [9.895, 12.249, 2.808], [8.473, 3.32, 3.779], [9.802, 0.294, 9.683], [7.64, 10.803, 10.29], [7.441, 5.507, 6.68], [10.908, 9.678, 10.607], [7.188, 0.316, 7.441], [5.278, 8.402, 8.617], [1.817, 2.45, 3.828], [7.639, 1.023, 12.315], [12.016, 10.374, 1.514], [6.103, 3.645, 11.158], [10.16, 7.771, 1.139], [2.759, 8.361, 0.52], [8.327, 7.748, 9.042], [12.239, 4.213, 1.561], [7.245, 10.992, 4.566], [5.462, 7.812, 5.637], [0.731, 7.572, 9.855], [5.103, 0.969, 9.964], [0.799, 3.957, 10.776], [4.563, 10.983, 11.641], [8.259, 5.927, 11.548], [2.746, 10.941, 8.669]]}}, "run_times": ["tight r²SCAN relaxation in our DFT code, 6 runs (100 atoms): 21 to 79 s each on 16 vCPUs (AMD EPYC, Intel Xeon).", "r²SCAN relaxations in our DFT code at a strain of each sign, 17 runs (100 atoms): 34 to 254 s each on 16 vCPUs (AMD EPYC, Intel Xeon)."]}